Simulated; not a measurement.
{"formula": "PtGeSe", "space_group": "Pca2_1", "property": "relaxed structure and formation energy", "method": {"name": "r²SCAN", "program": "our DFT code", "known_error": "On compounds other than oxides and halides in our tests, it missed measured formation enthalpies by 0.06 eV per atom and volumes by 1.6% on average. Its competing phases and elements may have used one too. Put on one zero, their energies agreed within 0.13 meV per atom in nine of ten, but about one magnetic run in fifty ended in another state."}, "notes": ["A learned potential took the relaxation's first steps, and DFT finished it. No distortion of lower symmetry was looked for, except any that an order of spins or orbitals brings, so the crystal may be unstable against one.", "The values with spin–orbit coupling rest on a further run, with no atom moved. All the others leave it out. In our tests on six compounds, our DFT code and VASP differed by 0.01 eV per atom on average in the coupling's effect on the formation energy.", "The hull is built from a list of measured and predicted phases of these elements, in the same method. Most of those were relaxed by a learned potential and then loosely by DFT, which in a few left the potential's cell as it was.", "In our tests the cohesive energies of 22 transition metals missed by 0.4 eV per atom on average, and a compound carries its elements' errors in proportion.", "The formation energy is relative to fcc Pt, diamond Ge and trigonal Se."], "caution": "Some of these results are doubtful; see the notes after them.", "values": {"formation_energy_eV_per_atom": -0.617, "energy_above_hull_meV_per_atom": 0, "cohesive_energy_eV_per_atom": 4.65, "band_gap_eV": 0.61, "gap_is_direct": false, "least_direct_gap_eV": 1.18, "density_g_per_cm3": 10.33, "volume_Å3_per_atom": 18.57, "magnetic_order": "none", "formation_energy_with_spin_orbit_eV_per_atom": -0.602, "band_gap_with_spin_orbit_eV": 0.6, "least_direct_gap_with_spin_orbit_eV": 1.11, "dimensions_of_bonding": 3, "is_polar": true, "nearest_neighbours_Å": {"Ge–Se": 2.47, "Pt–Ge": 2.47}, "neighbours": {"Pt": "3 Ge (2 at 2.47 and 1 at 2.48 Å) and 3 Se (2 at 2.58 and 1 at 2.60 Å)", "Ge": "1 Se at 2.47 Å and 3 Pt (2 at 2.47 and 1 at 2.48 Å) [1 more Se at 3.39 Å]", "Se": "1 Ge at 2.47 Å and 3 Pt (2 at 2.58 and 1 at 2.60 Å) [SeGePt₃ tetrahedron, angles 100 to 116°]"}, "shortest_distances_of_other_pairs_Å": {"Ge–Ge": 3.39}, "lowest_mixture_of_other_formulas": [{"formula": "PtGe", "space_group": "Pnma", "share_of_atoms": 0.5, "formation_energy_eV_per_atom": -0.471, "structure_is_from": "the Materials Project"}, {"formula": "GeSe2", "space_group": "P2_1/c", "share_of_atoms": 0.25, "formation_energy_eV_per_atom": -0.317, "structure_is_from": "the Materials Project"}, {"formula": "PtSe2", "space_group": "P-3m1", "share_of_atoms": 0.25, "formation_energy_eV_per_atom": -0.458, "structure_is_from": "the Materials Project"}], "energy_above_that_mixture_meV_per_atom": -187}, "measured": ["Measured at an unlisted temperature: a = 6.015 Å, b = 6.072 Å and c = 5.992 Å (Entner and Parthé, Acta Crystallographica B 29, 1557, 1973; COD 2106920). The relaxed volume is 1.9% larger. In the measured cell, the relaxed fractional coordinates put every atom within 0.16 Å of its measured place. One Pt atom's 3 nearest Se in the measured crystal lie at a mean of 2.47 Å, and in the relaxed one the same atoms lie at a mean of 2.59 Å. One Pt atom's 3 nearest Ge in the measured crystal lie at a mean of 2.56 Å, and in the relaxed one the same atoms lie at a mean of 2.47 Å. Either the calculation or the measurement may be at fault, since published coordinates are often much less sure than the cell.", "Measured: density 10.52 g/cm³ (orthorhombic, X-ray density).", "Measured: density 10.57 g/cm³ (X-ray density).", "Measured: volume 18.24 Å³/atom (diffraction)."], "structure": {"cell": {"a": 6.054, "b": 6.111, "c": 6.025}, "sites": [["Pt", "4a", -0.0095, 0.2605, 0], ["Ge", "4a", 0.1177, 0.6253, 0.1212], ["Se", "4a", 0.1166, 0.1368, 0.3886]], "relaxed_in": "r²SCAN", "before_relaxation": {"source": "a measured one from the Crystallography Open Database", "space_group": "Pca2_1", "cell": {"a": 6.015, "b": 6.072, "c": 5.992}, "sites": [["Pt", "4a", 0.0086, 0.242, 0], ["Ge", "4a", 0.1167, 0.6364, 0.1168], ["Se", "4a", 0.1198, 0.1241, 0.382]]}}, "notes_on_the_results": {"notes": ["With a gap as narrow as this crystal's, r²SCAN can put the wrong valley lowest, as it does in Ge.", "Through its 3 Se, Pt shares corners with 6 Pt (Pt–Se–Pt 115 to 116°). That count leaves out Ge.", "Another structure of this formula, one built by analogy with a form of PtGeTe, in space group P2_13, lies 22 meV per atom above the crystal.", "The relaxed crystal is itself among the listed phases, one from the Materials Project, and the Materials Project or the COD lists a sample in its space group.", "No moments survive from a start with parallel spins.", "The band gap is indirect, from a point near k = (0.38, 0.36, 0) to a point near k = (0.41, 0.49, 0.39). The least direct gap lies at a point near k = (0.38, 0.5, 0.4). Here k is in the reciprocal axes of the conventional cell.", "At its size, the gap in r²SCAN is typically 20 to 40% too narrow, by our tests, and can be under half the real one."]}, "run_times": {"relaxation_and_ground_state": ["Our DFT code, r²SCAN single point, 4 runs (12 atoms): from 11 s (54 k-points) to 36 s (6×6×6 k-mesh) on 4 vCPUs (AMD EPYC), summing to 95 s.", "Our DFT code, r²SCAN relaxation (12 atoms, 96 k-points, 5 steps): 14 s on 16 vCPUs (AMD EPYC).", "Our DFT code, r²SCAN single point with band energies (12 atoms, 96 k-points, bands at 128 k-points): 18 s on 16 vCPUs (AMD EPYC).", "Our DFT code, r²SCAN single point with band energies, 3 runs (12 atoms, 96 k-points): from 17 s (bands at 10 k-points) to 27 s (bands at 47 k-points) on 4 vCPUs (AMD EPYC), summing to 66 s.", "Our DFT code, r²SCAN+SOC single point with band energies (12 atoms, 54 k-points, bands at 17 k-points): 27 s on 16 vCPUs (AMD EPYC).", "Together these used 26 vCPU-minutes."]}}